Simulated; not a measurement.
{"formula": "EuCO3", "space_group": "Pnma", "property": "lattice thermal conductivity", "of": {"temperature_K": 300}, "method": {"name": "the phonons' Boltzmann equation with three-phonon, four-phonon and isotope scattering but none by spins, and wave-like tunnelling between branches, on forces from r²SCAN", "program": "The DFT code, and phono3py 4.13, with our own scripts for the force constants, the four-phonon rates and the isotopes' scattering", "known_error": "In our test of r²SCAN near 300 K on 44 crystals that are bonded in three dimensions, it lay typically 13% above single crystals' measured values and 50% above polycrystals', and one in ten was off by a factor of 2. None of those was a metal or a magnet, or held hydrogen. Our first tests had four-phonon rates from the quartic constants alone. With this record's method, on r²SCAN's or r²SCAN+rVV10's forces from the DFT code, 68 crystals' conductivities near 300 K lay a median of 12% above their measured values, and missed them by a factor of 1.3 on average. Most of those have no molecular ion."}, "notes": ["The crystal is taken as perfectly ordered, and any mixing of its elements on one kind of site, as in a solid solution, would usually lower the conductivity, and greatly if their masses differ widely.", "The conductivity is a mean over directions, for the perfect lattice as it is at 0 K, whether or not that survives to this temperature.", "The force constants were fitted to the forces in 70 randomly displaced supercells, with Born charges found by perturbation theory with PBEsol+U, on the crystal as relaxed in that, with a U of 8.8 eV on Eu.", "The forces are those of the ferromagnetic state that was calculated, at 0 K. Heat that the spins carry is left out, and so is their scattering of phonons. That scattering would lower the lattice's part, above all where the spins are disordered. In our test at 300 K, MnF₂, MnO and MnTe, and NiO and Fe₂O₃ with a U, came out at 0.7 to 1.4 times their measured conductivities, but Cr₂O₃ at 3.4 times.", "The strongest bonds set the cubic forces' share, which says little of a loosely held atom.", "The carriers' medians are weighted by the heat that each mode carries, and that of the free path needn't be the product of the other two. These medians follow whichever modes still carry the heat, so more scattering can raise them.", "Branches are counted from the lowest at each wavevector.", "The phonons' mesh has 315 wavevectors, and a listed mode's share of the heat is that of all its equivalent wavevectors together. The modes nearest Γ also stand for the longer waves that the mesh misses, so their shares, and those of the lowest frequencies, depend on the mesh.", "Tunnelling between branches is in the conductivity, and is left out of the shares of the heat and of the medians.", "An element's sites are numbered in the order in which the structure lists them.", "The heat capacity and the diffusivity too are the vibrations' alone.", "Wavevectors q are in the reciprocal axes of the conventional cell.", "The remaining notes are on the crystal's structure and ground state.", "r²SCAN can make the volume of a compound of divalent Eu 5% too small.", "Going by its formulas, the lowest mixture of competing phases holds more trivalent Eu than the crystal does. r²SCAN binds that ion too weakly, and so puts the crystal too low against that mixture, by up to about 120 meV per atom.", "r²SCAN puts europium's filled 4f states too high, so the real gap may be much wider than r²SCAN's.", "r²SCAN can choose the wrong magnetic order, or give one to a crystal that really has none."], "caution": "The crystal's structure or ground state is in some doubt; see the notes after the results.", "structure": {"cell": {"a": 5.95, "b": 5.102, "c": 8.443}, "sites": [["Eu", "4c", 0.2448, 0.25, 0.0842], ["C", "4c", 0.0863, 0.25, 0.7426], ["O", "4c", 0.0955, 0.25, 0.5903], ["O", "8d", 0.0872, 0.0314, 0.8192]], "relaxed_in": "r²SCAN", "starting_structure": "a calculated one from the Materials Project"}, "values": {"conductivity_W_per_m_K": 2.7, "conductivity_by_axis_W_per_m_K": {"a": 2.5, "b": 2.9, "c": 2.8}, "isotopically_pure_conductivity_W_per_m_K": 2.8, "conductivity_in_100_nm_grains_W_per_m_K": 2.1, "conductivity_by_axis_within_one_100_nm_grain_W_per_m_K": {"a": 1.9, "b": 2.3, "c": 2.1}, "frequency_below_which_heat_is_carried_in_100_nm_grains_cm-1": {"50%": 58, "90%": 190}, "percent_of_heat_by_the_lowest_three_branches_in_100_nm_grains": 58, "lattice_thermal_diffusivity_mm2_per_s": 1.3, "isochoric_heat_capacity_MJ_per_m3_K": 2.14, "heat_carriers": {"median_free_path_nm": 17, "median_speed_km_per_s": 2.2, "median_lifetime_ps": 7.0, "percent_of_heat_capacity_that_carries_half_the_heat": 1.1}, "frequency_below_which_heat_is_carried_cm-1": {"50%": 51, "90%": 168}, "percent_of_heat_by_frequency_cm-1": {"0 to 50": 50, "50 to 75": 22, "75 to 100": 10, "100 to 125": 6, "125 to 150": 0, "150 to 175": 2, "175 to 200": 3, "200 to 225": 4, "over 225": 3}, "percent_of_heat_by_branch": {"1": 21, "2": 21, "3": 26, "4": 3, "5": 4, "6": 3, "7 to 60": 22}, "modes_that_carry_the_most_heat": [{"branch": 3, "at": "q = (1/7, 0, 0)", "equivalent_wavevectors": 2, "frequency_cm-1": 30, "speed_km_per_s": 3.6, "lifetime_ps": 48, "percent_of_heat": 5.0}, {"branch": 3, "at": "q = (0, 0, 1/5)", "equivalent_wavevectors": 2, "frequency_cm-1": 36, "speed_km_per_s": 4.5, "lifetime_ps": 26, "percent_of_heat": 4.1}, {"branch": 3, "at": "q = (0, 1/9, 0)", "equivalent_wavevectors": 2, "frequency_cm-1": 38, "speed_km_per_s": 5.0, "lifetime_ps": 20, "percent_of_heat": 3.5}, {"branch": 3, "at": "q = (1/7, 1/9, 1/5)", "equivalent_wavevectors": 8, "frequency_cm-1": 59, "speed_km_per_s": 4.0, "lifetime_ps": 6.4, "percent_of_heat": 2.4}, {"branch": 3, "at": "q = (0, 1/9, 1/5)", "equivalent_wavevectors": 4, "frequency_cm-1": 52, "speed_km_per_s": 4.7, "lifetime_ps": 8.4, "percent_of_heat": 2.3}, {"branch": 2, "at": "q = (0, 1/9, 1/5)", "equivalent_wavevectors": 4, "frequency_cm-1": 28, "speed_km_per_s": 2.5, "lifetime_ps": 27, "percent_of_heat": 2.1}, {"branch": 3, "at": "q = (1/7, 1/9, 0)", "equivalent_wavevectors": 4, "frequency_cm-1": 46, "speed_km_per_s": 4.3, "lifetime_ps": 8.3, "percent_of_heat": 2.0}, {"branch": 3, "at": "q = (1/7, 0, 1/5)", "equivalent_wavevectors": 4, "frequency_cm-1": 48, "speed_km_per_s": 4.1, "lifetime_ps": 9.1, "percent_of_heat": 2.0}], "heat_capacity_weighted_anharmonic_linewidth_percent_of_frequency": 2.8, "cubic_forces_at_classical_thermal_displacements_percent_of_harmonic": 14, "four_phonon_percent_of_heat_carrying_phonons_scattering": 11, "tunnelling_percent_of_conductivity": 8}, "ground_state": {"method": "r²SCAN", "program": "dft", "energy_above_hull_meV_per_atom": 0, "magnetic_order": "ferromagnetic"}, "notes_on_the_results": {"notes": ["The isotopes' scattering is by Tamura's formula, with each atom's density of modes from our own sum over 16,666 wavevectors, in place of phono3py's widths.", "The four-phonon rates are our own sum of the golden rule. Beside the quartic constants, their amplitude has the cubic ones in second order, which cancel much of the quartic term where stiff bonds swing.", "Resonances, which the three-phonon rates already count, are subtracted from the four-phonon ones, and a rate that then falls below zero is set to zero.", "The conductivity would be 13% higher without four-phonon scattering, and 1% lower in the relaxation-time approximation.", "Our own correction for the longest sound waves, which phono3py's mesh samples poorly, gives 15% of the conductivity.", "The grains' walls are taken to scatter every phonon. The conductivity in grains includes 0.21 W/(m K) of tunnelling, which was calculated again with the walls' scattering added to the modes' widths. The values by axis within one grain include tunnelling.", "Tunnelling isn't calculated again for the mean values without four-phonon scattering and with one isotope of each element, but is held at 0.21 W/(m K).", "By the fitted force constants, the lowest optical mode at Γ is 74 cm⁻¹, with 82% of its kinetic energy on Eu and 14% on O; and the lowest mode of the waves that double the cell, at q = (0, 0, 1/2), is 47 cm⁻¹, moving the atoms mostly along a, with 78% of its kinetic energy on Eu and 19% on O (11% on O2). A mode can be low because its atoms are heavy, so these shares needn't show which atom is held most loosely.", "A separate calculation of its harmonic spectrum, by frozen waves, found no imaginary mode at its own wavevectors.", "The remaining notes are on the crystal's structure and ground state.", "Learned potentials relaxed some other structures of this formula and put them higher, and DFT didn't calculate them, so one may still be lower."]}, "run_times": {"this_property": ["Drawing of randomly displaced supercells: 2 s on 4 vCPUs (Intel Xeon).", "r²SCAN single point, 74 runs (spin-polarised): from 58 s (80 atoms, 24 k-points) to 5.3 min (100 atoms, 48 k-points) on 16 vCPUs, summing to 2.5 h.", "PBEsol+U single point, 2 runs (20 atoms, spin-polarised): 14 s (36 k-points) and 27 s (160 k-points) on 4 vCPUs (AMD EPYC).", "PBEsol+U relaxation (20 atoms, 36 k-points, spin-polarised, 6 steps): 13 s on 16 vCPUs (AMD EPYC).", "PBEsol+U single point with band energies, 2 runs (20 atoms, 160 k-points, spin-polarised): 18 s (bands at 16 k-points) and 26 s (bands at 71 k-points) on 16 vCPUs (AMD EPYC).", "PBEsol+U DFPT permittivity and Born charges with their ground state (20 atoms, 36 k-points, further k-points of its own for the field's response, spin-polarised): 21 s on 16 vCPUs (AMD EPYC).", "phono3py and our own script, phonon Boltzmann transport with three-phonon scattering and randomly sampled four-phonon processes, after a fit of force constants to given forces (20 atoms, 315 three-phonon q-points): 21 min on 16 vCPUs (AMD EPYC).", "Together these used 46 vCPU-hours."]}}